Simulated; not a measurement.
{"formula": "CrO2", "space_group": "P4_2/mnm", "property": "relaxed structure and ground state", "method": {"name": "HSEsol", "program": "dft", "in_general": "The crystal is relaxed with density functional theory in a plane-wave PAW code, using HSEsol, a hybrid of PBEsol with a quarter of exact exchange at short range, with spin. DFT starts from a learned potential's guess (PET-MAD or PET-OMat) where that lies near the starting structure, and from the starting structure too where the guess goes far. A few collinear magnetic orders are tried wherever a moment survives, and the relaxation keeps the starting symmetry unless such an order lowers it. All this is at 0 K, for perfectly ordered crystals, without zero-point energy, spin–orbit coupling, a Hubbard U or long-range dispersion forces. Here r²SCAN relaxes each crystal first and searches its magnetic orders. HSEsol then relaxes it again on a coarser k-mesh, and its energy is corrected to the usual mesh by the change that r²SCAN shows between the two. In HSE06, where we tested it, that leaves an error of about 2 meV per atom in an insulator, and up to 20 in a metal. Where both functionals give a crystal no moments and a gap of over 0.15 eV, and r²SCAN shows that the coarser mesh displaces its structure, that is corrected in the same way.", "caveats": ["HSEsol keeps HSE06's screening length, which HSE06's authors chose partly by its agreement with 13 solids' measured band gaps."]}, "notes": ["HSEsol began from r²SCAN's result, and ran on a coarser k-mesh. Its energy is corrected to the usual mesh by the change that r²SCAN shows between the two, which in a metal leaves it uncertain by 5 to 20 meV per atom."], "caution": "Some of these results are doubtful; see the notes after them.", "values": {"volume_Å3_per_atom": 9.08, "density_g_per_cm3": 5.12, "formation_energy_eV_per_atom": -1.999, "band_gap_eV": 0.0, "magnetic_order": "ferromagnetic", "net_spin_moment_μB_per_formula_unit": 2.0, "largest_atomic_spin_moment_μB": 1.78}, "structure": {"cell": {"a": 4.336, "c": 2.898}, "sites": [["Cr", "2a", 0, 0, 0], ["O", "4f", 0.2997, 0.2997, 0]], "relaxed_in": "HSEsol", "starting_structure": "a measured one from the Crystallography Open Database", "before_relaxation": {"space_group": "P4_2/mnm", "cell": {"a": 4.421, "c": 2.917}, "sites": [["Cr", "2a", 0, 0, 0], ["O", "4f", 0.301, 0.301, 0]]}}, "measured": ["Measured at an unlisted temperature: a = 4.421 Å and c = 2.917 Å (Baur and Khan, Acta Crystallographica B, 1971; COD 9007540). The relaxed volume is 4.4% smaller. In the measured cell, the relaxed fractional coordinates put every atom within 0.01 Å of its measured place."], "notes_on_the_results": {"notes": ["Relaxed CrO₂: space group P4_2/mnm, 6 atoms in the primitive cell, 9.08 Å³ per atom, 5.12 g/cm³", "Neighbours: Cr has 6 O (2 at 1.84 and 4 at 1.90 Å) [CrO₆ octahedron, angles 81 to 99°]. O has 3 Cr (1 at 1.84 and 2 at 1.90 Å). The shortest Cr–Cr distance is 2.90 Å.", "Formation energy: −1.999 eV per atom, from antiferromagnetic bcc Cr (space group Im-3m) and O₂ molecules.", "Magnetism: ferromagnetic, with a net moment of 2.00 μB per formula unit (μ₀M = 0.856 T). The moments within atomic spheres, whose radii are about 0.4 of each atom's shortest bond and so grow with it, are Cr 1.78, O −0.10 μB. r²SCAN searched the magnetic orders from 16 collinear starts, and its best with opposed spins was then relaxed in HSEsol too. In HSEsol that lies 31 meV per Cr above parallel spins, give or take 60 on these k-meshes, which is too little to rank them. Only one of the two has a gap, so they may differ in the state of their orbitals and not just in the coupling of their spins. In r²SCAN itself, the best order with opposed spins lies 49 meV per Cr above parallel spins.", "r²SCAN had relaxed the crystal to 9.41 Å³ per atom.", "Band gap (HSEsol): none, so it is a metal. The run keeps the crystal's symmetry, so it would miss a gap that needs orbitals or charges to order."]}, "run_times": {"this_calculation": ["r²SCAN single point, 26 runs: from 3 s (6 atoms, 300 k-points, light settings) to 30 s (24 atoms, 80 k-points, spin-polarised, light settings) on 4 vCPUs, summing to 4.6 min.", "r²SCAN single point, 5 runs (spin-polarised): from 14 s (24 atoms, 396 k-points) to 37 s (24 atoms, 384 k-points) on 16 vCPUs, summing to 2.2 min.", "r²SCAN relaxation (6 atoms, 648 k-points, spin-polarised, 6 steps): 12 s on 4 vCPUs (Intel Xeon).", "r²SCAN relaxation, 5 runs (spin-polarised): from 11 s (12 atoms, 350 k-points, 9 steps) to 33 s (24 atoms, 180 k-points, 6 steps) on 16 vCPUs, summing to 1.7 min.", "r²SCAN+U single point, 27 runs: from 4 s (6 atoms, 384 k-points, spin-polarised, light settings) to 38 s (24 atoms, 100 k-points, spin-polarised, light settings) on 4 vCPUs, summing to 5.1 min.", "r²SCAN+U single point, 2 runs (spin-polarised): 13 s (24 atoms, 128 k-points, light settings) and 18 s (12 atoms, 792 k-points) on 16 vCPUs.", "r²SCAN+U search for the lowest filling of the orbitals, 2 runs (6 atoms, 54 k-points, spin-polarised, light settings): 3 to 7 s each on 4 vCPUs (Intel Xeon).", "HSEsol single point, 6 runs (spin-polarised): from 42 s (6 atoms, 288 k-points) to 6.8 min (24 atoms, 72 k-points) on 16 vCPUs, summing to 16 min.", "PBEsol+U single point, 13 runs (spin-polarised): from 5 s (6 atoms, 54 k-points) to 20 s (24 atoms, 18 k-points) on 4 vCPUs (Intel Xeon), summing to 2.1 min.", "PBEsol+U search for the lowest filling of the orbitals, 2 runs (spin-polarised, light settings): 9 s (6 atoms, 54 k-points) and 3.4 min (24 atoms, 18 k-points) on 4 vCPUs (Intel Xeon).", "HSEsol relaxation, 2 runs (spin-polarised, 6 steps): 7.5 min (6 atoms, 288 k-points) and 30 min (24 atoms, 72 k-points) on 16 vCPUs (Intel Xeon).", "Together these used 16 vCPU-hours."]}}